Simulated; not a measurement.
{"formula": "Mg2WRh3", "space_group": "P4/mmm", "property": "relaxed structure and formation energy", "method": {"name": "r²SCAN", "program": "dft", "known_error": "On alloys and other crystals with few anions or none in our tests, it missed measured formation enthalpies by 0.05 eV per atom and volumes by 1.5% on average. Its competing phases and elements may have used any of our builds. Put on one zero, their energies agreed within 0.13 meV per atom in nine of ten, but about one magnetic run in fifty ended in another state."}, "notes": ["A learned potential took the relaxation's first steps, and DFT finished it. No distortion of lower symmetry was looked for, except any that an order of spins or orbitals brings, so the crystal may be unstable against one.", "The values with spin–orbit coupling rest on a further run, with no atom moved. All the others leave it out.", "The hull is built from a list of measured and predicted phases of these elements, in the same method. Most of those were relaxed by a learned potential and then loosely by DFT, which in a few left the potential's cell as it was.", "In our tests the cohesive energies of 22 transition metals missed by 0.4 eV per atom on average, and a compound carries its elements' errors in proportion.", "The states at the Fermi level are averaged over about 0.1 eV.", "A label such as Rh1 counts that element's sites, in the structure's order.", "The formation energy is relative to hcp Mg, bcc W and fcc Rh.", "Our list of phases has no other structure of this formula, so none was compared."], "values": {"formation_energy_eV_per_atom": -0.355, "energy_above_hull_meV_per_atom": 90, "cohesive_energy_eV_per_atom": 4.97, "band_gap_eV": 0.0, "states_at_fermi_level_per_eV_per_atom": 0.62, "unenhanced_sommerfeld_coefficient_mJ_per_K2_per_mol_of_atoms": 1.45, "density_g_per_cm3": 10.2, "volume_Å3_per_atom": 14.68, "magnetic_order": "none", "formation_energy_with_spin_orbit_eV_per_atom": -0.348, "band_gap_with_spin_orbit_eV": 0.0, "states_at_fermi_level_with_spin_orbit_per_eV_per_atom": 0.63, "dimensions_of_bonding": 3, "is_polar": false, "nearest_neighbours_Å": {"Mg–Rh": 2.65, "W–Rh": 2.69}, "neighbours": {"Mg": "8 Rh (4 at 2.65 and 4 at 2.73 Å) and 4 Mg at 2.93 Å", "W": "8 Rh at 2.69 Å and 4 W at 2.93 Å [cuboctahedron]", "Rh1": "8 Mg at 2.65 Å and 4 Rh at 2.93 Å [distorted cuboctahedron]", "Rh2": "4 W at 2.69 Å, 4 Mg at 2.73 Å and 4 Rh at 2.93 Å [cuboctahedron]"}, "shortest_distances_of_other_pairs_Å": {"Mg–W": 3.48}, "lowest_mixture_of_other_formulas": [{"formula": "Mg5WRh6", "space_group": "Immm", "share_of_atoms": 0.8, "formation_energy_eV_per_atom": -0.507, "structure_is_by_analogy": true}, {"formula": "WRh2", "space_group": "Pnma", "share_of_atoms": 0.15, "formation_energy_eV_per_atom": -0.264, "structure_is_from": "Alexandria"}, {"formula": "W", "share_of_atoms": 0.05}], "energy_above_that_mixture_meV_per_atom": 90}, "structure": {"cell": {"a": 2.93, "c": 10.258}, "sites": [["Mg", "2g", 0, 0, 0.3396], ["W", "1a", 0, 0, 0], ["Rh", "1d", 0.5, 0.5, 0.5], ["Rh", "2h", 0.5, 0.5, 0.167]], "relaxed_in": "r²SCAN", "before_relaxation": {"source": "a calculated one from the Alexandria database", "space_group": "P4/mmm", "cell": {"a": 2.941, "c": 10.461}, "sites": [["Mg", "2g", 0, 0, 0.3381], ["W", "1a", 0, 0, 0], ["Rh", "1d", 0.5, 0.5, 0.5], ["Rh", "2h", 0.5, 0.5, 0.1661]]}}, "notes_on_the_results": {"notes": ["No lower state came from starting with parallel or opposed spins."]}, "run_times": {"relaxation_and_ground_state": ["The learned potential PET-MAD, first guess at the structure, which DFT may not use (6 atoms): 11 s on 4 vCPUs (AMD EPYC).", "r²SCAN single point, 13 runs: from 6 s (6 atoms, 392 k-points, light settings) to 23 s (12 atoms, 200 k-points, spin-polarised, light settings) on 4 vCPUs (AMD EPYC), summing to 2.6 min.", "r²SCAN relaxation (6 atoms, 486 k-points, 8 steps): 15 s on 4 vCPUs (AMD EPYC).", "r²SCAN relaxation (6 atoms, 972 k-points, 5 steps): 8 s on 16 vCPUs (AMD EPYC).", "r²SCAN single point with band energies (6 atoms, 484 k-points, bands at 241 k-points): 14 s on 4 vCPUs (AMD EPYC).", "r²SCAN single point with density of states (6 atoms, 200 k-points, 1,600-point k-mesh for the density of states): 11 s on 4 vCPUs (AMD EPYC).", "r²SCAN+SOC single point with density of states (6 atoms, 200 k-points, 1,600-point k-mesh for the density of states): 15 s on 16 vCPUs (AMD EPYC).", "Together these used 20 vCPU-minutes."]}}